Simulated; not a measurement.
{"formula": "CuAu4ZnAl2", "space_group": "R-3m", "property": "Mössbauer parameters", "of": {"nucleus": "197Au"}, "method": {"name": "r²SCAN", "program": "dft", "known_error": "Those of linear gold(I) were 11 to 38% too small, and those of square-planar gold(III) up to 1.9 mm/s off, most of all where the measured one is near zero."}, "notes": ["Spin–orbit coupling is left out, which can move the gradients at and beside Au. In our tests it moved some heavy elements' by next to nothing, and Bi's in Bi₂Se₃ by over half."], "caution": "Some of these results are doubtful; see the notes after them.", "structure": {"cell": {"a": 4.432, "c": 21.786}, "sites": [["Cu", "3a", 0, 0, 0], ["Au", "6c", 0, 0, 0.1252], ["Au", "6c", 0, 0, 0.3755], ["Zn", "3b", 0, 0, 0.5], ["Al", "6c", 0, 0, 0.2528]], "relaxed_in": "r²SCAN", "starting_structure": "a calculated one from the Alexandria database"}, "values": {"sites": {"Au1": {"isomer_shift_mm_per_s": null, "quadrupole_splitting_mm_per_s": -0.32, "Vzz_1e21_V_per_m2": -3.05, "asymmetry": 0, "Vzz_axis": "along c (along its bonds to Al and Cu)"}, "Au2": {"isomer_shift_mm_per_s": null, "quadrupole_splitting_mm_per_s": 0.34, "Vzz_1e21_V_per_m2": 3.24, "asymmetry": 0, "Vzz_axis": "along c (along its bonds to Al and Zn)"}}}, "ground_state": {"method": "r²SCAN", "program": "dft", "energy_above_hull_meV_per_atom": 32, "magnetic_order": "none"}, "notes_on_the_results": {"notes": ["The parameters are for atoms at rest. Velocities are for the γ ray of 77.3 keV. The splitting has the sign of eQVzz, for the ground level's tabulated quadrupole moment Q of +547 mb (Stone, IAEA, INDC(NDS)-0833, 2021). A site's number counts its element's sites in the structure's order.", "At Au1 the isomer shift comes out as +2.29 mm/s.", "At Au1, a coarser mesh of k-points changes the quadrupole splitting by 0.02 mm/s.", "At Au2 the isomer shift comes out as +2.39 mm/s.", "By Löwdin's projections in the DFT code, Au1's d orbitals hold 9.68 electrons, and dxy + dx²−y² − (dxz + dyz)/2 − dz² is 0.00, with z along the axis of Vzz; Au2's d orbitals hold 9.67 electrons, and dxy + dx²−y² − (dxz + dyz)/2 − dz² is 0.00, with z along the axis of Vzz. These counts move charge from anions to cations, so they compare only between sites with like neighbours, and to about 0.03 electron. A positive imbalance makes Vzz more positive, but uneven p orbitals, which aren't counted, often outweigh it.", "The isomer shift is against a source in Pt, from the density at the nucleus by a straight line that is fitted to the measured shifts of 12 sites. It misses those by nearly a fifth of their range, so the shift isn't given as a value."]}, "run_times": {"this_property": ["r²SCAN single point with electric field gradients (8 atoms, 4,000 k-points): 1.9 min on 4 vCPUs (Intel Xeon).", "r²SCAN single point with electric field gradients on a coarser k-mesh as a check (8 atoms, 1,372 k-points): 22 s on 4 vCPUs (Intel Xeon).", "r²SCAN single point (8 atoms, 864 k-points): 17 s on 4 vCPUs (AMD EPYC).", "Together these used 10 vCPU-minutes."]}}